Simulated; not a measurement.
{"formula": "Ba5Sb2OS", "space_group": "P4/mmm", "property": "effective masses", "method": {"name": "r²SCAN+rVV10 without spin–orbit coupling or phonons, as the bare bands' conductivity masses, averaged over each edge's carriers at 300 K", "program": "The DFT code and BoltzTraP2 26.3.1", "known_error": "In our tests against HSE06 with spin–orbit coupling, r²SCAN's mean masses were 8% off for the electrons of 12 semiconductors and 13% off for the holes of nine, which were mostly too light."}, "notes": ["A carrier's mass is the harmonic mean over directions.", "The distance to the next band is the least at one k-point, among the states within 0.1 eV of the edge.", "Spin–orbit coupling on its heavy atoms can change the masses markedly.", "The remaining notes are on the crystal's structure and ground state.", "Without spin–orbit coupling, a narrow gap in r²SCAN+rVV10 of a compound of Sb, Te, Hg or Tl can be too wide as well as too narrow.", "With spin–orbit coupling a gap in r²SCAN+rVV10 is usually too narrow, so it needn't be nearer the real one than the gap without."], "structure": {"cell": {"a": 5.138, "c": 12.299}, "sites": [["Ba", "1a", 0, 0, 0], ["Ba", "2e", 0, 0.5, 0.5], ["Ba", "2h", 0.5, 0.5, 0.2454], ["Sb", "2g", 0, 0, 0.2904], ["O", "1d", 0.5, 0.5, 0.5], ["S", "1c", 0.5, 0.5, 0]], "relaxed_in": "r²SCAN+rVV10", "starting_structure": "a calculated one from the Alexandria database"}, "values": {"electron_mass_mₑ": 0.3, "electron_masses_by_direction_mₑ": {"in the ab plane": 0.22, "along c": 0.99}, "electron_density_of_states_mass_mₑ": 0.34, "effective_density_of_conduction_states_at_300_K_per_cm3": 5.1e+18, "conduction_bottom_at": "Γ", "distance_to_the_next_conduction_band_eV": 0.34, "hole_mass_mₑ": 0.36, "hole_masses_by_direction_mₑ": {"in the ab plane": 0.25, "along c": 3.2}, "hole_density_of_states_mass_mₑ": 0.85, "effective_density_of_valence_states_at_300_K_per_cm3": 2e+19, "valence_top_at": "Γ", "distance_to_the_next_valence_band_eV": 0.0}, "ground_state": {"method": "r²SCAN+rVV10", "program": "dft", "energy_above_hull_meV_per_atom": 69, "magnetic_order": "none"}, "notes_on_the_results": {"notes": ["Two bands meet at the valence top, to within 5 meV."]}, "run_times": {"this_property": ["r²SCAN+rVV10 single point with band energies (9 atoms, 72 k-points, bands at 30 k-points): 13 s on 4 vCPUs (AMD EPYC).", "r²SCAN+rVV10 single point with band energies, 5 runs (9 atoms, 72 k-points): from 8 s (bands at 61 k-points) to 24 s (bands at 320 k-points) on 16 vCPUs (AMD EPYC), summing to 79 s.", "BoltzTraP2, band interpolation and Boltzmann transport (9 atoms, 6 bands, 403 irreducible k-points): 9 s on 4 vCPUs (AMD EPYC).", "Together these used 23 vCPU-minutes."]}}